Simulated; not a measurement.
{"formula": "CuTi2(PO4)3", "space_group": "R-3c", "property": "surface energy and band edges", "of": {"face": "(0 1 -1 2)", "termination": "half a plane of Cu, with O at 0.17 Å beneath it as cut"}, "method": {"name": "r²SCAN on a slab, with HSE06 for the band edges that are marked so", "program": "dft", "known_error": "In our tests on ten faces, ionisation energies were on average 0.4 eV off in HSE06 and 0.8 in r²SCAN, and up to 1.1 and 1.7 too low (MgO), and seven faces' affinities 0.3 and 0.4 eV off on average, and up to 0.9 and 1.2; the surface energy is untested."}, "notes": ["The cut leaves half of one plane on each side, and a face that ends in a whole plane can have very different values.", "The cut breaks 8.2 Cu–O (2.27 Å) and 5.5 Ti–O (1.98 Å) bonds per nm², for the two new faces together.", "The slab is bare and stoichiometric. A learned potential (PET-OMat) chose its cut and starting positions, from which r²SCAN relaxed it, with its middle held. A reconstruction may have been missed.", "The remaining notes are on the crystal's structure and ground state.", "r²SCAN binds monovalent Cu in oxides too weakly against divalent Cu and the metal, by about 0.1 eV for each Cu atom in our test against measurement. So it makes Cu₂O unstable against CuO and Cu, though the real one is stable.", "r²SCAN puts Cu's and Ag's filled d levels too high, so such a compound's gap is typically 0.8 to 1.5 eV too narrow, and can close."], "caution": "Some of these results are doubtful; see the notes after them.", "structure": {"cell": {"a": 8.572, "c": 20.879}, "sites": [["Cu", "6b", 0, 0, 0], ["Ti", "12c", 0, 0, 0.1407], ["P", "18e", 0.2891, 0, 0.25], ["O", "36f", 0.0026, 0.1885, 0.19], ["O", "36f", 0.024, 0.1892, 0.9194]], "relaxed_in": "r²SCAN", "starting_structure": "a calculated one from the Materials Project", "slab": {"atoms": 108, "thickness_A": 18.2, "surface_cell": {"a": 8.54, "b": 8.57, "gamma": 90.0}}}, "values": {"surface_energy_J_per_m2": null, "ionisation_energy_eV": 6.05, "electron_affinity_eV": 5.38, "ionisation_energy_hse06_eV": 7.18, "electron_affinity_hse06_eV": 5.05, "gap_at_face_eV": 0.67, "tensile_surface_stress_averaged_over_directions_N_per_m": 0.7, "outer_atoms_move_out_from_slab_middle_A": {"Cu": -0.53}}, "ground_state": {"method": "r²SCAN", "program": "dft", "energy_above_hull_meV_per_atom": 13, "magnetic_order": "none"}, "notes_on_the_results": {"notes": ["Relaxed in a learned potential, the crystal would itself distort in this face's cell. That may have lowered the surface energy by up to 0.06 J/m², so it isn't given as a value. The slab's free planes may have distorted too, so its other values are less sure.", "Relaxing moves Cu atoms by up to 1.2 Å, so the values are of a face that has rearranged, and may no longer end as it was cut.", "The surface energy isn't converged with thickness: a thinner slab gives 0.62 J/m².", "The surface stress isn't converged with thickness: a thinner slab gives 1.2 N/m."]}, "run_times": {"this_property": ["The learned potential PET-OMat, first guess at the structure, which DFT may not use (36 atoms): 9 s on 4 vCPUs (AMD EPYC).", "The learned potential PET-OMat, screening and relaxations of candidate slabs, 5 runs: from 9 s (at most 128 atoms) to 24 min (at most 128 atoms, 8 faces) on 16 vCPUs (AMD EPYC), summing to 52 min.", "r²SCAN relaxation in a fixed cell, 5 runs (cell with vacuum): from 49 s (72 atoms, 9 k-points, 5 steps) to 3.4 min (144 atoms, 4 k-points, 6 steps) on 16 vCPUs (Intel Xeon), summing to 12 min.", "r²SCAN single point, 12 runs: from 29 s (36 atoms, 96 k-points) to 27 min (216 atoms, 20 k-points, cell with vacuum) on 16 vCPUs (Intel Xeon), summing to 48 min.", "r²SCAN single point with band energies, 2 runs (cell with vacuum): 3.8 min (108 atoms, 16 k-points, bands at 16 k-points) and 5.8 min (180 atoms, 12 k-points, bands at 14 k-points) on 16 vCPUs (Intel Xeon).", "r²SCAN single point with band energies (36 atoms, 50 k-points, bands at 1 k-point): 46 s on 4 vCPUs (Intel Xeon).", "HSE06 single point with band energies (36 atoms, 50 k-points, bands at 2 k-points): 99 s on 16 vCPUs (Intel Xeon).", "HSE06 single point (72 atoms, 4 k-points, cell with vacuum): 1.7 min on 16 vCPUs (Intel Xeon).", "Together these used 33 vCPU-hours.", "These runs were for 3 cuts of its faces together."]}}